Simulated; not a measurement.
{"fragment": "MoF6", "formula": "MoF6", "covered_by": "NH*, 12 in the cell, or 10.8 a nm²", "face": "Mo(321)", "about": "Part of a network of reactions for the thermal atomic layer deposition of Mo on itself. The slab was cut from the crystal at rev-vdW-DF2's lattice (a = 3.149 Å), and is 8.2 Å thick, with its lowest 45% of atoms held. It has narrow (110) terraces, between close-packed steps. In rev-vdW-DF2's tests of this slab with Cl, CO and an adatom, a finer k-mesh than the energies' moved an energy of adsorption by up to 0.02 eV (0.9%), a wider cell (where the site was the same) by 0.010 eV (0.5%), and more held layers by 0.007 eV (0.4%), where the percentages are of those energies' mean size.", "method": "Plane-wave PAW DFT in our DFT code. rev-vdW-DF2 made the structures and vibrations, from starts that learned potentials proposed, and r²SCAN+rVV10, optB88-vdW and RPBE are single points on those structures. optB88-vdW is close kin to rev-vdW-DF2, so their agreement shows little. RPBE has no dispersion, so it binds large fragments too weakly, to the slab and to each other. A star marks what is adsorbed. Energies are electronic, with no zero-point energy unless they say so. PET-MAD ran with D3 dispersion. The slab is Mo66, with its lowest 30 atoms held, in a cell of 1.11 nm² by 27.5 Å, with a dipole correction. Its k-mesh is 2×2 shifted for structures and 3×3 for energies, which are extrapolated from a Gaussian smearing of 0.2 eV. Each energy had a search for lower electronic states. rev-vdW-DF2's also tested for a magnet, and the other methods have spin only where it found one. In a bond or a structure the slab's atoms are marked (s) and the layer's (l), and z is from the slab's highest atom under the layer alone. Atoms count as bonded within 1.22 times the sum of their covalent radii plus 0.1 Å, and hollows of different stacking aren't told apart. Wavenumbers are with the slab held still, so by the reduced mass the stretch of a bond to one of its atoms is too low, by up to about half where that atom is much the lighter. The layer is held still too, so the stretch of a heavy atom's bond to one of its light atoms can be several times too low. The layer's copies are spectators, and whatever the equation names is added to them. Every structure has that same count, which stay whole on the slab but are arranged anew, and its energy is taken against the layer alone, as its own search arranged it, which needn't be the lowest way. What is added can squeeze the spectators into the rest of a small cell, which can cost more than on a wide face at this coverage. Only a metal atom that is added, bare or in a complex, may bond to spectators, and not if one of its ligands is their like. Any other bond to one counts as another species, and so as another step. Whether such a layer would form, or last at a process's temperature, isn't tested here.", "the_layer_alone_in_rev-vdW-DF2": {"copies_by_their_bonds": {"N to 3 Mo": 12}}, "known_errors": ["Against 9 binding energies of H, O and small molecules on Ru, Rh and Ir, derived from measurements, the mean absolute error was 0.33 eV (29% of the mean size) in rev-vdW-DF2, 0.49 (43%) in r²SCAN+rVV10, 0.33 (29%) in optB88-vdW and 0.29 (25%) in RPBE. In rev-vdW-DF2, all of them were too strong. RPBE's error is mostly that of NH₃ and two alkanes, which it binds too weakly or not at all. In rev-vdW-DF2, 7 differences between them of over 0.2 eV (0.61 on average) were 25% off, and 100% had the right sign. So rev-vdW-DF2 missed our pass mark (0.2 eV and 25%, with differences under 50% off and 85% right in sign). Trends between faces are barely tested. No measured case had a halogen, a precursor or a large ligand, or was on Mo or a compound.", "In all 26 whole reactions that were checked against tabulated enthalpies (of metal halides, carbonyls and RuO₄), all four methods put the way from the gaseous precursor to the film too far uphill, by a mean 1.6 to 1.9 eV a molecule (47% to 57% of the mean size). Their spread doesn't show this error, and how it's shared among the steps is unknown.", "That check is of clean faces. Among spectators only two values were checked, water's binding among O on Ru and CO's barrier to burning among O on Rh (with 0.44 of a layer, against the measured 0.5), and the mean absolute error was 0.18 eV (20% of the mean size) in rev-vdW-DF2, 0.33 (37%) in r²SCAN+rVV10, 0.18 (21%) in optB88-vdW and 0.27 (30%) in RPBE. These are too few for a pass.", "A lower arrangement may exist. A fragment that is no step's reactant has seldom had such a start.", "Of 161 random states and tops on covered faces, a search twice as long from another seed found one lower by over 0.1 eV for 29 (18%), by 1.12 eV at most, and only a higher one for 25. It found one for 1 of the 2 that had none.", "In 14 random cases with no spin in the narrower cells, VASP's r²SCAN+rVV10 gave the saddles' heights over their two ends within 0.008 eV of this program's on average (1.0% of their mean size), and 0.04 eV at worst."], "search": "The learned potential PET-MAD relaxed 56 starts, and then 48 changes to the lowest. The starts brought the free molecule down onto the layer or into a hole in it, or took its poses from the clean face, so a lower form may lie behind a barrier. Some were set aside, as two spectators came within bonding distance (4 starts); it broke up (2 starts). Another learned potential relaxed the lowest again. DFT relaxed 6 of the proposed structures.", "reaction": "MoF6(g) → MoF6*", "its_energy_eV": {"covered": {"rev-vdW-DF2": -2.52, "r²SCAN+rVV10": -3.22, "optB88-vdW": -2.76, "RPBE": -1.76, "range": "1.46 eV, 57% of their mean size (0.70 eV without RPBE)", "signs": "agree"}}, "entrance": "PET-MAD pressed the molecule through the layer onto the slab and lifted it off in several ways, and DFT relaxed only the highest point of the lowest one or two, with the height of its centre held and springs that keep its bonds from stretching far, which can raise it. A point whose layer then moved by over 0.8 Å is passed over, so the easiest way in may be lower. It lay 4.1 Å from the slab, and at -1.39 eV against the free molecule in rev-vdW-DF2. So no clear barrier over the gas was seen, but the potential may hide one further in.", "in_rev-vdW-DF2": {"bonded": "F to 1 Mo (×2)", "bonds_to_the_slab_Å": {"F3–Mo(s)": [2.27], "F5–Mo(s)": [2.26]}, "own_bonds_Å": {"Mo1–F2": 1.88, "Mo1–F3": 2.03, "Mo1–F4": 1.88, "Mo1–F5": 2.03, "Mo1–F6": 1.89, "Mo1–F7": 1.92}, "bader_charge_e": -1.23, "bader_charges_e": {"Mo1": 2.63, "F2": -0.59, "F3": -0.7, "F4": -0.59, "F5": -0.7, "F6": -0.62, "F7": -0.66}, "work_function_eV": {"the_layer_alone": 2.74, "with_it": 5.22}, "moment_of_the_cell_μB": 1.45, "wavenumbers_cm-1": "25 47 60 92 99 103 117 144 169 197 239 249 254 262 275 403 411 502 588 599 654", "to_the_nearest_spectators_Å": ["F7–H(l) 1.95", "F6–H(l) 2.25", "F3–N(l) 2.67"], "structure_Å": "Mo1 0.00 0.00 3.73; F2 1.21 -0.65 5.01; F3 -1.27 0.71 2.30; F4 -0.74 1.18 4.98; F5 0.80 -1.23 2.32; F6 -1.29 -1.37 3.88; F7 1.22 1.30 3.01; Mo(s) -1.42 0.35 0.07; Mo(s) 0.58 -1.52 0.09; H(l) 1.05 0.97 1.09; H(l) -1.60 -1.86 1.71; N(l) -1.44 2.42 0.26"}, "notes": ["On the clean face it relaxed to MoF4* + 2 F*."], "run_times": ["a search for a fragment's layers with the learned potential PET-MAD (114 atoms): 2,376 s on 16 vCPUs (AMD EPYC).", "anneals by molecular dynamics, and relaxations with a learned potential, and not DFT (90 atoms): 129 s on one shared H100.", "relaxations with a learned potential, and not DFT, 2 runs (90 to 97 atoms): 1 to 3 s each on one shared H100.", "rev-vdW-DF2 relaxation of a slab in our DFT code, 8 runs (90 to 97 atoms): 110 to 949 s each on 16 vCPUs (AMD EPYC, Intel Xeon).", "rev-vdW-DF2 single point on a slab in our DFT code, with a search for lower electronic states, 5 runs (90 to 97 atoms): 23 to 537 s each on 16 vCPUs (AMD EPYC).", "a search for a fragment's poses with the learned potential PET-MAD (73 atoms): 2,243 s on 16 vCPUs (Intel Xeon).", "a search for a fragment's poses among spectators with the learned potential PET-MAD (97 atoms): 1,026 s on 16 vCPUs (AMD EPYC).", "r²SCAN+rVV10 single point on a slab in our DFT code, with a search for lower electronic states, 3 runs (90 to 97 atoms): 151 to 2,715 s each on 16 vCPUs (AMD EPYC).", "optB88-vdW single point on a slab in our DFT code, with a search for lower electronic states, 3 runs (90 to 97 atoms): 231 to 591 s each on 16 vCPUs (AMD EPYC, Intel Xeon).", "RPBE single point on a slab in our DFT code, with a search for lower electronic states, 3 runs (90 to 97 atoms): 81 to 297 s each on 16 vCPUs (AMD EPYC, Intel Xeon).", "rev-vdW-DF2 force constants of an adsorbate by finite differences in our DFT code, 2 runs (97 atoms): 787 to 1,099 s each on 16 vCPUs (AMD EPYC).", "rev-vdW-DF2 relaxation with a molecule's height held in our DFT code, with the learned potential PET-MAD choosing the steps (97 atoms): 377 s on 16 vCPUs (AMD EPYC)."]}